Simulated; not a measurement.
{"formula": "SrSn2", "space_group": "R-3m", "property": "Mössbauer parameters", "of": {"nucleus": "119Sn"}, "method": {"name": "r²SCAN", "program": "dft", "known_error": "In our tests its isomer shifts missed 27 measured ones by 0.12 mm/s on average, and its splittings were typically a quarter off, and too large for tin(II)."}, "notes": ["The parameters are for atoms at rest. Velocities are for the γ ray of 23.87 keV. The splitting has the sign of eQVzz, for the excited level's tabulated quadrupole moment Q of −132 mb (Stone, IAEA, INDC(NDS)-0833, 2021).", "The isomer shift is against CaSnO₃ or SnO₂, from the density at the nucleus by a straight line that is fitted to the measured shifts of 27 sites. How well it ranks similar crystals hasn't been tested.", "Spin–orbit coupling is left out, which can move the gradients at and beside Sn. In our tests it moved some heavy elements' by next to nothing, and Bi's in Bi₂Se₃ by over half."], "values": {"sites": {"Sn": {"isomer_shift_mm_per_s": 2.05, "quadrupole_splitting_mm_per_s": 1.04, "Vzz_1e21_V_per_m2": -12.6, "asymmetry": 0, "Vzz_axis": "along c"}}}, "structure": {"cell": {"a": 4.529, "c": 17.528}, "sites": [["Sr", "3a", 0, 0, 0], ["Sn", "6c", 0, 0, 0.2041]], "relaxed_in": "r²SCAN", "starting_structure": "a guess, made by putting other elements into a known structure and scaling its cell"}, "ground_state": {"method": "r²SCAN", "program": "dft", "energy_above_hull_meV_per_atom": 0, "magnetic_order": "none"}, "notes_on_the_results": {"notes": ["By Löwdin's projections, Sn's valence shell holds 1.38 s and 2.79 p electrons, of which the p orbital along the axis of Vzz holds 1.10 electrons, and the two across it 0.85 each on average. These counts move charge from anions to cations, so they compare only between sites with like neighbours, and to about 0.03 electron. In our tests such counts followed large changes of a gradient, but not always those of about 10%. In a few test crystals an s electron was worth about +3.6 mm/s of shift, and a p electron −0.4."]}, "run_times": {"this_property": ["r²SCAN single point with electric field gradients (3 atoms, 12,800 k-points): 15 s on 16 vCPUs (AMD EPYC).", "r²SCAN single point with electric field gradients (3 atoms, 5,324 k-points): 29 s on 4 vCPUs (AMD EPYC).", "r²SCAN single point (3 atoms, 2,646 k-points): 28 s on 4 vCPUs (AMD EPYC).", "Together these used 7.8 vCPU-minutes."]}}